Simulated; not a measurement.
{"title": "The binding of Mn–O pairs in Ir", "host": {"structure": "face-centred cubic", "space_group": "Fm-3m (225)", "sites_in_the_supercell": 108, "its_shortest_side_Å": 11.6}, "method": "Plane-wave PAW DFT in VASP 6.6.1, at 0 K and with no zero-point energy, in one periodic supercell of the ideal crystal. The learned potential PET-MAD proposed starts, and r²SCAN relaxed them. PBEsol and RPBE are single points on those structures, scaled to each one's own volume, and might themselves prefer others. All three share r²SCAN's corrections for a denser k-mesh and for elastic images. Relaxations were at a fixed lattice, at 420 eV on a 2×2×2 shifted mesh. The pairs' began shaken, and any symmetry that they nearly ended with was then made exact. The guests' values are from final single points at 500 eV, on a 4×4×4 shifted mesh, with Gaussian smearing of 0.2 eV extrapolated to none. The denser mesh is 6×6×6 shifted, with r²SCAN's density held, so VASP warns of its stress and forces, which aren't used. The potential relaxed 23 placings of the pair, and r²SCAN 4 of those: the nearest few, and the potential's lowest. So a lower form, or a bound one further apart, can have been missed. Sites are compared without the correction for images, with a replaced atom going to the bulk. Alone, Mn was relaxed with spin. The pairs were relaxed with spin, from one set of starting moments. A run with spin began with a few cycles of PBEsol+U, which aren't meant to converge, so that its moments started full. No value has a U.", "definitions": "A binding energy is the total energy of the two lone guests' cells, less that of the pair's cell and the perfect one, so it's positive where they attract. It's corrected for each cell's elastic energy with its periodic images, by point dipoles in an anisotropic continuum, from r²SCAN's stresses and stiffness in all three methods. Each guest is on the site that r²SCAN found lowest for it alone, of those listed as tried, and may shift in a pair. Only the lowest place of each sort is given, and another, such as a second kind of void, can lie within 0.03 eV. The host lacks only the atoms that the guests replace. No further vacancy, antisite or third guest takes part, and nothing precipitates, though any of those may lie far lower. Spins are collinear, with no spin–orbit coupling. A relaxation volume is that by which the free crystal would swell, and a moment is that in the atom's own sphere. A guest's neighbours are the host's atoms up to 0.35 Å beyond its nearest. A lone guest's offset of under 0.1 Å from its site may only be left from a shaken start.", "lab_check": "Pairs of two substitutional guests narrowly missed one of our marks against measurements. For five first-neighbour pairs of In in Cu and Ag, measured by perturbed angular correlation (tabulated by Baumvol et al., Phys. Rev. B 22, 5115), r²SCAN's mean error is 0.032 eV, or 29% of their mean binding, where the mark was 30%. But its mean error in their differences is 78% of the mean difference, where the mark was 70%. The sign is right in those five, and in five of six others of In in Ag (measured by Sternik and Królas). The sixth, In–Mn, attracts in the lab, while r²SCAN finds next to no binding. No other host, and no non-metal guest, was checked.", "known_errors": "The cell's size is probably the largest error. Going from 108 to 256 atoms moved r²SCAN's binding energy of the closest pair by 0.004 eV (2%) for Al–Al in Cu and 0.005 (10%) for Cu–Cu in Al, but by 0.08 (48%) for Ti–O in Al, whose greatest fell by 0.06 (60%). So one of under about 0.1 eV may be the cell's, even where the methods agree. Relaxing at the coarser settings can leave 0.02 eV, which is 20% of a weak binding of 0.1 eV. In five cases, denser meshes moved r²SCAN's by up to 0.024 eV (at most 14% of a case's largest), and the other two methods', with the shared correction, by up to 0.04 (at most 42%). In two, a higher cutoff with harder datasets moved them by up to 0.008 eV (5%). Those tests moved a lone guest's relaxation volume by up to 1.3 Å³ (20%). A harder search with the same potential, from another seed, found no lower pair in 6 of 6 cases. All these tests were in Al or Cu, but for one of the self-consistent mesh in Mo. Halving the smearing moves a binding energy by 0.005 eV on average (5% of a weak one), and by up to 0.025. No second code has repeated these values.", "host's_volume_per_atom_Å³": {"r²SCAN": 14.3, "PBEsol": 14.09, "RPBE": 14.69}, "lone_guests_in_r²SCAN": {"Mn": {"site": "in place of Ir", "neighbours_Å": "12 Ir at 2.71", "off_its_site_Å": 0.0, "Bader_charge": 0.99, "moment_μB": 3.54, "relaxation_volume_Å³": -1.0, "principal_elastic_dipoles_eV": [-2.4, -2.4, -2.4]}, "O": {"site": "off-centre in a vacancy of Ir", "other_sites_tried_eV_above_it": {"between the sites": 0.35}, "neighbours_Å": "3 Ir at 2.00", "off_its_site_Å": 1.11, "Bader_charge": -0.79, "relaxation_volume_Å³": -0.1, "principal_elastic_dipoles_eV": [-4.1, 1.8, 1.8]}}, "pairs": [{"distance_Å": 1.84, "binding_energy_eV": {"r²SCAN": 0.621, "PBEsol": 0.654, "RPBE": 0.613}, "of_which_the_corrections_eV": {"for_images": 0.0, "to_the_densest_mesh": 0.013}, "r²SCAN": {"their_sites'_distance_Å": 2.72, "shared_neighbours": 2, "change_in_relaxation_volume_Å³": -0.2, "host's_largest_move_Å": 0.12, "Mn": {"neighbours_Å": "2 Ir at 2.65, 1 Ir at 2.68, 2 Ir at 2.70, 2 Ir at 2.72, 2 Ir at 2.75, 2 Ir at 2.89", "off_its_site_Å": 0.09, "Bader_charge": 1.11, "moment_μB": 3.27}, "O": {"neighbours_Å": "2 Ir at 2.00", "off_its_site_Å": 1.24, "Bader_charge": -0.86, "moment_μB": -0.04}}}, {"distance_Å": 2.87, "binding_energy_eV": {"r²SCAN": 0.049, "PBEsol": -0.045, "RPBE": 0.014}, "of_which_the_corrections_eV": {"for_images": 0.0, "to_the_densest_mesh": 0.02}, "r²SCAN": {"their_sites'_distance_Å": 2.72, "shared_neighbours": 1, "change_in_relaxation_volume_Å³": 0.4, "host's_largest_move_Å": 0.12, "Mn": {"neighbours_Å": "1 Ir at 2.68, 2 Ir at 2.69, 1 Ir at 2.71, 2 Ir at 2.72, 1 Ir at 2.73, 2 Ir at 2.74, 2 Ir at 2.76", "off_its_site_Å": 0.04, "Bader_charge": 1.0, "moment_μB": 3.66}, "O": {"neighbours_Å": "1 Ir at 2.00, 1 Ir at 2.01, 1 Ir at 2.02", "off_its_site_Å": 1.08, "Bader_charge": -0.8, "moment_μB": 0.0}}}, {"distance_Å": 4.3, "binding_energy_eV": {"r²SCAN": 0.018, "PBEsol": 0.04, "RPBE": 0.028}, "of_which_the_corrections_eV": {"for_images": 0.0, "to_the_densest_mesh": 0.005}, "r²SCAN": {"their_sites'_distance_Å": 4.72, "shared_neighbours": 1, "change_in_relaxation_volume_Å³": 0.0, "host's_largest_move_Å": 0.14, "Mn": {"neighbours_Å": "1 Ir at 2.61, 1 Ir at 2.70, 4 Ir at 2.71, 4 Ir at 2.72, 2 Ir at 2.73", "off_its_site_Å": 0.01, "Bader_charge": 0.99, "moment_μB": 3.5}, "O": {"neighbours_Å": "1 Ir at 2.00, 2 Ir at 2.01", "off_its_site_Å": 1.12, "Bader_charge": -0.79, "moment_μB": -0.01}}}, {"distance_Å": 4.57, "binding_energy_eV": {"r²SCAN": -0.125, "PBEsol": -0.087, "RPBE": -0.091}, "of_which_the_corrections_eV": {"for_images": 0.0, "to_the_densest_mesh": 0.018}, "r²SCAN": {"their_sites'_distance_Å": 3.85, "shared_neighbours": 0, "change_in_relaxation_volume_Å³": 0.1, "host's_largest_move_Å": 0.11, "Mn": {"neighbours_Å": "3 Ir at 2.70, 4 Ir at 2.71, 3 Ir at 2.72, 2 Ir at 2.73", "off_its_site_Å": 0.02, "Bader_charge": 0.98, "moment_μB": 3.5}, "O": {"neighbours_Å": "3 Ir at 2.00", "off_its_site_Å": 1.11, "Bader_charge": -0.79, "moment_μB": 0.0}}}], "greatest_binding_energy_of_these_eV": {"r²SCAN": 0.621, "PBEsol": 0.654, "RPBE": 0.613}, "the_methods'_agreement": {"the_closest_form": "attracts in r²SCAN, PBEsol and RPBE", "each_method's_lowest_form": "attracts in r²SCAN, PBEsol and RPBE", "methods_that_prefer_another_form_than_r²SCAN's_by_over_0.02_eV": "none"}, "pairing_constant": {"about": "The number of pairs over the product of the lone guests' numbers, all three counted per host atom, in a dilute solution at equilibrium. It's summed over the listed forms that bind, each by its number of orientations, and has no vibrational or magnetic entropy, so it's good only to an order of magnitude at best. It's less sure where a lone guest rattles on its site, as F does in Cu, whose 24 orientations could as well count as one. The guests may not move fast enough to reach it.", "log10_at_100_°C": {"r²SCAN": 8.9, "PBEsol": 9.3, "RPBE": 8.8}, "log10_at_400_°C": {"r²SCAN": 5.1, "PBEsol": 5.4, "RPBE": 5.1}}, "atoms_near_r²SCAN's_lowest_pair_Å": "Mn 0.00 0.00 0.00; O -1.20 -1.20 0.71; Ir -2.06 0.03 2.04; Ir 0.03 -2.06 2.04; Ir -0.02 1.90 -1.85; Ir 1.90 -0.02 -1.85; Ir 1.89 1.89 0.08; Ir -1.96 -0.02 -1.86; Ir -0.02 -1.96 -1.86; Ir -1.95 1.89 0.07; Ir 1.89 -1.95 0.07; Ir -0.03 1.89 1.99; Ir 1.89 -0.03 1.99; Ir -3.89 -0.03 0.06; Ir -0.03 -3.89 0.06; Ir -1.96 -3.89 2.00; Ir -3.89 -1.96 2.00; Ir -1.96 -1.96 3.92", "doubts": ["Some of these results are doubtful; see the notes after them."], "notes_on_the_results": {"doubts": ["Alone, O is in effect an interstitial bound to a vacancy, so part of a binding may be to the vacancy.", "The methods' moments differ by over 1 μB in the pair at 4.30 Å and the pair at 4.57 Å. r²SCAN tends to overstate moments in metals, but any of them may also have missed its lowest state.", "r²SCAN's binding energy is still -0.12 eV in the farthest form, so further shells, and the guests' periodic images, may matter too."]}, "run_times": ["a reference's energy against its size, by r²SCAN in VASP (1 atoms): 72 s on 32 vCPUs (AMD EPYC).", "a reference's energy against its size, by PBEsol in VASP (1 atoms): 39 s on 32 vCPUs (AMD EPYC).", "a reference's energy against its size, by RPBE in VASP (1 atoms): 39 s on 32 vCPUs (AMD EPYC).", "a relaxation by r²SCAN at the quick settings, in VASP, 11 runs (108 to 109 atoms): 676 to 6,116 s each on 32 vCPUs (AMD EPYC, Intel Xeon).", "the strained host, for its stiffness, by r²SCAN in VASP, 6 runs (1 atoms): 313 to 358 s each on 32 vCPUs (AMD EPYC, Intel Xeon).", "tests of the perfect cell for a distortion and a moment, by r²SCAN in VASP (108 atoms): 4,508 s on 32 vCPUs (AMD EPYC).", "a single point by r²SCAN at the final settings, and on a denser mesh with its density held, in VASP, 8 runs (108 to 109 atoms): 1,822 to 50,552 s each on 32 vCPUs (AMD EPYC, Intel Xeon).", "a search with the learned potential PET-MAD, 6 runs: 44 to 121 s each on 8 vCPUs (AMD EPYC, Intel Xeon).", "a single point by PBEsol at the final settings, in VASP, 7 runs (108 atoms): 328 to 19,516 s each on 32 vCPUs (AMD EPYC, Intel Xeon).", "a single point by RPBE at the final settings, in VASP, 7 runs (108 atoms): 547 to 22,458 s each on 32 vCPUs (AMD EPYC, Intel Xeon).", "a single point at the final settings, in VASP, with no result as it passed its time limit: 57,604 s on 32 vCPUs (AMD EPYC)."]}